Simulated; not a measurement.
{"material": "amorphous Ge₁₄Sb₁₀As₆Te₇₀", "family": "selector and phase-change alloys", "design": {"base": "Te", "second": "Ge", "second_percent": 14, "third": "As", "third_percent": 6, "fourth": "Sb", "fourth_percent": 10}, "nominal_atomic_percent": {"As": 6.0, "Ge": 14.0, "Sb": 10.0, "Te": 70.0}, "method": "One cell of this glass, which learned potentials quenched from the melt and DFT then relaxed. One cell's values scatter about the glass's. The melts were cooled under a load, which was chosen to bring six trial glasses near their measured densities. So fast a quench leaves more disorder than a real glass has, and the composition may really crystallise or unmix. VASP then calculated the cells in r²SCAN+rVV10 at one k-point, without spin. A cell counts as relaxed if no force is over 0.15 eV/Å. A learned potential proposes how the ions follow a strain or a field, and directions in which it slides are pinned. That can leave one cell's modulus a fifth too high. The moduli are Voigt's averages, an upper bound. Neighbours are counted within 0.4 Å of the sum of their covalent radii but not across four-membered rings, and their means are over the atoms. The mean bond length averages each kind of bond's median. The formation energy is from the elements' crystals and molecules, whose runs had their own cutoff and k-meshes, with no correction. The electrons' responses are plain r²SCAN's. The spectrum is of independent electrons on a finer mesh, with the empty bands raised by HSE06's shift. Tauc's line is fitted where α is 100,000 to 400,000 per cm. The index is at 1550 nm, from that spectrum alone. The index leaves out the defects' absorption, below the Tauc gap or under 0.25 eV in r²SCAN. A nearly gapless cell's index can be a fifth from the others'.", "check_against_measurements": {"summary": "Against measurements on chalcogenide films and glasses, this method's mean error, and its root-mean-square error in a change, were: density 3% low and 4% (32 cases, and 1 with no value); Young's modulus 14% low and 20% (32 cases); index 7% high and 11% (18 cases); dielectric constant κ 4% high and 24% (8 cases, and 2 with no value); Tauc gap 22% low and 29% (27 cases). Over amorphous materials of all sorts, they were 1% high and 2% for 50 bond lengths, and 1% high and 13% for 53 coordination numbers. Between like materials the Tauc gap did no better than predicting no change. There were too few cases to judge dielectric constant κ. No formation energy or thermal conductivity was compared.", "properties": {"density": {"bar": "met", "least_change_taken_as_resolved": "10%"}, "Young's modulus": {"bar": "missed, with an error in a change of 20%, against a bar of 13% and 44% for predicting no change", "least_change_taken_as_resolved": "22%"}, "refractive index": {"bar": "missed, with an error in a change of 11%, against a bar of 3.5% and 22% for predicting no change", "least_change_taken_as_resolved": "13%"}, "mean bond length": {"bar": "missed, with an error in a change of 2.7% among films, against a bar of 2% and 22% for predicting no change", "least_change_taken_as_resolved": "4%"}, "mean coordination number": {"bar": "missed, with an error in a change of 13% (15% among films), against a bar of 10% and 69% for predicting no change", "least_change_taken_as_resolved": "17%"}}, "failed": {"Tauc gap, between like materials": "an error in a change of 29%, against a bar of 9% and 24% for predicting no change"}}, "atoms_in_the_cell": {"As": 6, "Ge": 14, "Sb": 10, "Te": 70}, "density_g_per_cm3": 5.484, "youngs_modulus_gpa": 16.825, "mean_coordination": 2.5, "mean_bond_length_angstrom": 2.736, "formation_energy_ev_per_atom": 0.064, "static_dielectric_constant": 29.726, "refractive_index": 4.549, "tauc_gap_ev": 0.691, "bulk_modulus_gpa": 13.843, "shear_modulus_gpa": 6.484, "electronic_dielectric_constant": 15.937, "hse06_gap_between_levels_at_gamma_ev": 0.869, "failures": [], "structure_from_the_learned_potential": {"cubic_cell_side_angstrom": 14.968, "positions_angstrom": {"As": [[13.721, 7.495, 9.177], [0.615, 9.515, 2.413], [14.048, 1.408, 6.499], [9.555, 11.781, 14.705], [4.275, 7.825, 10.176], [5.339, 6.135, 3.102]], "Ge": [[2.304, 7.893, 1.619], [12.17, 2.162, 5.053], [9.553, 9.409, 0.495], [12.335, 8.842, 12.597], [8.107, 8.915, 12.017], [12.318, 2.934, 1.224], [4.063, 1.522, 11.765], [0.171, 14.937, 4.756], [13.643, 12.124, 13.535], [2.172, 9.893, 7.709], [5.272, 10.044, 9.814], [14.963, 12.291, 9.984], [11.875, 13.561, 5.412], [5.21, 14.258, 14.877]], "Sb": [[4.269, 12.961, 3.477], [5.551, 1.699, 2.684], [7.86, 2.686, 9.85], [8.746, 3.74, 14.341], [6.363, 1.799, 6.446], [14.634, 0.519, 12.077], [2.498, 4.412, 0.877], [4.056, 4.582, 9.882], [1.869, 11.046, 11.481], [12.313, 9.805, 6.207]], "Te": [[14.037, 3.874, 8.855], [0.821, 13.577, 13.789], [4.792, 8.479, 2.011], [6.587, 14.524, 4.367], [7.215, 3.428, 4.206], [12.034, 8.553, 0.335], [11.998, 12.199, 0.673], [7.925, 7.718, 14.335], [10.576, 5.885, 14.196], [4.731, 14.038, 12.297], [6.039, 10.592, 12.283], [7.483, 7.196, 10.207], [7.265, 0.757, 0.505], [12.658, 12.933, 11.214], [0.949, 14.705, 9.703], [6.012, 0.148, 9.081], [8.037, 6.594, 2.859], [12.62, 14.595, 7.68], [3.607, 11.881, 9.04], [10.759, 0.331, 3.842], [13.089, 7.822, 3.508], [7.29, 9.776, 8.22], [11.892, 2.846, 10.684], [14.773, 9.788, 13.37], [1.884, 2.226, 13.161], [8.507, 13.05, 11.769], [3.191, 10.761, 14.835], [3.418, 1.907, 9.23], [3.417, 2.056, 5.425], [0.694, 1.67, 2.821], [11.147, 14.849, 14.29], [11.947, 9.408, 8.988], [1.357, 4.367, 11.51], [8.48, 13.612, 9.084], [9.792, 2.938, 1.889], [2.04, 5.818, 3.258], [2.596, 14.388, 5.779], [8.608, 9.692, 2.88], [5.808, 11.832, 0.899], [13.063, 4.547, 14.357], [0.006, 11.566, 7.493], [8.63, 12.525, 2.162], [9.241, 1.467, 7.486], [9.906, 4.78, 10.282], [1.846, 6.71, 14.262], [13.589, 0.741, 0.741], [10.092, 7.981, 6.831], [13.067, 6.54, 11.526], [6.515, 12.064, 6.742], [14.63, 7.394, 5.917], [1.641, 9.223, 4.833], [13.965, 12.709, 4.044], [13.489, 3.856, 3.467], [1.648, 8.544, 10.086], [5.748, 3.394, 12.282], [7.634, 7.335, 5.514], [10.322, 3.696, 6.132], [1.652, 11.924, 2.0], [10.212, 11.722, 6.0], [4.344, 8.388, 13.091], [12.384, 5.718, 7.622], [11.291, 5.767, 3.525], [6.493, 4.398, 8.067], [10.14, 10.643, 11.797], [2.392, 5.585, 7.626], [4.378, 7.47, 7.367], [9.835, 1.769, 12.621], [3.126, 0.151, 1.163], [4.999, 10.6, 4.909], [5.327, 4.645, 0.902]]}}, "structure_relaxed_by_dft": {"cubic_cell_side_angstrom": 15.208, "positions_angstrom": {"As": [[13.943, 7.578, 9.209], [0.701, 9.606, 2.535], [14.209, 1.546, 6.408], [9.778, 11.87, 14.943], [4.199, 8.05, 10.317], [5.463, 6.245, 3.139]], "Ge": [[2.492, 8.08, 1.703], [12.295, 2.203, 4.973], [9.665, 9.467, 0.452], [12.572, 8.849, 12.864], [8.233, 8.993, 12.216], [12.372, 3.02, 1.026], [4.196, 1.383, 11.952], [0.133, 0.138, 4.665], [13.88, 12.273, 13.808], [2.311, 10.379, 7.798], [5.341, 10.225, 10.002], [0.05, 12.614, 10.205], [12.109, 13.812, 5.437], [5.323, 14.502, 15.148]], "Sb": [[4.313, 13.281, 3.609], [5.503, 1.82, 2.813], [7.945, 2.514, 10.019], [8.564, 3.308, 14.504], [6.513, 2.005, 6.508], [14.907, 0.52, 12.458], [2.584, 4.574, 0.908], [4.118, 4.582, 10.067], [1.91, 11.332, 11.706], [12.295, 9.935, 6.363]], "Te": [[14.184, 4.004, 9.074], [0.774, 13.772, 14.211], [4.994, 8.628, 2.133], [6.599, 14.832, 4.408], [7.279, 3.552, 4.297], [11.964, 8.191, 0.296], [12.208, 12.181, 0.678], [7.974, 7.805, 14.524], [10.609, 5.743, 13.721], [4.731, 14.119, 12.604], [6.201, 10.744, 12.472], [7.65, 7.296, 10.409], [7.434, 0.728, 0.618], [12.952, 13.189, 11.509], [0.936, 15.059, 10.009], [6.413, 0.12, 9.29], [8.147, 6.713, 2.998], [12.836, 14.98, 7.655], [3.727, 12.198, 9.406], [10.93, 0.302, 3.839], [13.333, 7.929, 3.573], [7.326, 9.922, 8.352], [12.168, 2.841, 10.696], [14.965, 9.938, 13.579], [2.063, 2.209, 13.381], [8.709, 13.144, 11.938], [3.337, 10.932, 15.199], [3.666, 1.84, 9.407], [3.495, 2.275, 5.242], [0.56, 1.795, 2.684], [11.218, 14.959, 14.503], [12.187, 9.541, 9.213], [1.516, 4.345, 11.697], [8.795, 13.738, 9.243], [9.894, 3.043, 1.793], [2.165, 5.984, 3.311], [2.595, 14.922, 5.702], [8.761, 9.831, 2.858], [5.903, 12.042, 0.936], [13.069, 4.431, 14.158], [0.054, 11.892, 7.703], [8.915, 12.657, 2.167], [9.33, 1.488, 7.428], [10.311, 4.896, 10.848], [1.975, 6.877, 14.577], [13.612, 0.757, 0.728], [10.126, 8.134, 7.093], [13.747, 6.706, 11.703], [6.609, 12.289, 6.975], [14.702, 7.396, 6.028], [1.531, 9.186, 4.98], [14.246, 13.046, 4.086], [13.528, 3.961, 3.328], [1.647, 8.938, 10.152], [5.952, 3.238, 12.413], [7.752, 7.695, 5.598], [10.483, 3.697, 6.147], [1.682, 12.013, 2.165], [10.38, 12.026, 6.113], [4.421, 8.684, 13.33], [12.476, 5.819, 7.813], [11.438, 5.944, 3.65], [6.724, 4.43, 8.302], [10.276, 10.764, 12.011], [2.44, 5.696, 7.932], [4.456, 7.576, 7.61], [10.007, 1.578, 12.791], [3.247, 0.211, 1.132], [4.805, 11.012, 5.24], [5.451, 4.738, 0.93]]}}, "run_times": ["melt and quench on a learned NEP in LAMMPS, and an anneal on PET-MAD-S 1.6, 6 runs (100 atoms): 843 to 1,000 s each on 4 vCPUs (AMD EPYC).", "r²SCAN+rVV10 relaxation in VASP, 6 runs (100 atoms): 670 to 7,864 s each on 16 vCPUs (AMD EPYC).", "r²SCAN response to a field in VASP, 2 runs (100 atoms): 2,421 to 2,496 s each on 16 vCPUs (AMD EPYC).", "r²SCAN+rVV10 force constants in VASP, 2 runs (100 atoms): 445 to 765 s each on 16 vCPUs (AMD EPYC).", "r²SCAN+rVV10 elastic constants in VASP, 6 runs (100 atoms): 1,001 to 1,852 s each on 16 vCPUs (AMD EPYC, Intel Xeon).", "HSE06 levels in VASP, 4 runs (100 atoms): 150 to 238 s each on 16 vCPUs (AMD EPYC, Intel Xeon).", "r²SCAN optical spectrum in VASP, 4 runs (100 atoms): 375 to 1,133 s each on 16 vCPUs (AMD EPYC, Intel Xeon).", "r²SCAN response to a field in VASP, with no result, 2 runs: 71 to 141 s each on 16 vCPUs (AMD EPYC, Intel Xeon)."]}